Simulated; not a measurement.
{"formula": "SrHgI2", "space_group": "R-3m", "property": "band gap", "method": {"name": "HSE06, without phonons or spin–orbit coupling, but for the values that name the coupling", "program": "dft", "known_error": "In our tests on 150 semiconductors to which it gave 1 to 4 eV, HSE06 missed the measured gap by 0.3 eV on average, and was up to about 1 eV too narrow in ionic ones."}, "notes": ["The change that spin–orbit coupling makes to the gap is from HSE06 made self-consistent with it.", "In our tests on 16 gaps under 4 eV, HSE06 with the coupling was 0.2 eV narrower than measured on average, and it can be 1 eV narrower in an ionic crystal.", "Coordinates of k are in the reciprocal axes of the conventional cell."], "caution": "The crystal's structure or ground state is in some doubt; see the notes after the results.", "structure": {"cell": {"a": 4.688, "c": 28.266}, "sites": [["Sr", "3a", 0, 0, 0], ["Hg", "3b", 0, 0, 0.5], ["I", "6c", 0, 0, 0.2682]], "relaxed_in": "r²SCAN+rVV10", "starting_structure": "a calculated one from the Alexandria database"}, "values": {"band_gap_eV": 3.9, "gap_type": "indirect", "valence_top_at": "zone-boundary point k = (0, 0, 1.5)", "conduction_bottom_at": "zone-boundary point k = (0, 0.5, 1)", "least_direct_gap_eV": 3.99, "least_direct_gap_at": "zone-boundary point k = (0, 0, 1.5)", "band_gap_with_spin_orbit_eV": 3.82, "least_direct_gap_with_spin_orbit_eV": 3.88}, "ground_state": {"method": "r²SCAN+rVV10", "program": "dft", "energy_above_hull_meV_per_atom": 122, "band_gap_eV": 3.47, "band_gap_with_spin_orbit_eV": 3.38, "magnetic_order": "none"}, "notes_on_the_results": {"notes": ["The remaining notes are on the crystal's structure and ground state.", "The crystal's strongest bonds, judged by their lengths, formed layers before its relaxation, and now form a three-dimensional network."]}, "run_times": {"this_property": ["HSE06 single point (4 atoms, 32 k-points): 5 s on 16 vCPUs (Intel Xeon).", "HSE06 single point with band energies (4 atoms, 25 k-points, bands at 2 k-points): 5 s on 16 vCPUs (AMD EPYC).", "HSE06+SOC single point with band energies (4 atoms, 25 k-points, bands at 2 k-points): 58 s on 16 vCPUs (Intel Xeon).", "Together these used 18 vCPU-minutes."]}}